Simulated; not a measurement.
{"formula": "Ti17O24N6", "space_group": "C2", "property": "band gap and magnetic moments under pressure", "method": {"name": "r²SCAN+U (U = 1.4 eV on Ti), from cells of slightly less and more volume with the shape and atoms relaxed, at 0 K", "program": "dft", "known_error": "In our tests of r²SCAN on nine mostly stiff crystals without moments, the gap's dE/d ln V was on average 1.0 eV from the measured one and its dE/dP 7 meV per GPa, though a soft crystal's error per GPa can be many times that, and those tests say nothing of a magnet's slopes."}, "notes": ["The remaining notes are on the crystal's structure and ground state.", "r²SCAN+U can choose the wrong magnetic order, or give one to a crystal that really has none.", "A U can give moments to a compound with one d electron that really has none, as it does the metal SrVO₃, and VO₂, whose ions really pair."], "structure": {"cell": {"a": 11.384, "b": 9.628, "c": 10.673, "beta": 110.83}, "sites": [["Ti", "2a", 0, 0, 0], ["Ti", "4c", 0.0588, 0.3331, 0.1768], ["Ti", "4c", 0.061, 0.5606, 0.6829], ["Ti", "4c", 0.1023, 0.8312, 0.8084], ["Ti", "4c", 0.1055, 0.0512, 0.3275], ["Ti", "4c", 0.1635, 0.3877, 0.4999], ["Ti", "4c", 0.1694, 0.4958, 0.0019], ["Ti", "4c", 0.2201, 0.052, 0.6736], ["Ti", "4c", 0.2251, 0.8314, 0.1761], ["O", "4c", 0.0511, 0.1448, 0.1317], ["O", "4c", 0.0434, 0.7372, 0.6406], ["O", "4c", 0.0634, 0.8836, 0.1901], ["O", "4c", 0.0666, 0.0167, 0.6994], ["O", "4c", 0.1013, 0.5003, 0.3104], ["O", "4c", 0.1077, 0.3745, 0.8194], ["O", "4c", 0.12, 0.2407, 0.3678], ["O", "4c", 0.1249, 0.6449, 0.8698], ["O", "4c", 0.2044, 0.6454, 0.134], ["O", "4c", 0.2098, 0.2411, 0.6315], ["O", "4c", 0.2269, 0.5018, 0.6877], ["O", "4c", 0.2311, 0.3799, 0.1895], ["N", "2a", 0, 0.4168, 0], ["N", "2b", 0, 0.4633, 0.5], ["N", "4c", 0.1601, 0.9207, 0.9992], ["N", "4c", 0.1834, 0.9732, 0.5005]], "relaxed_in": "r²SCAN+U (U = 1.4 eV on Ti)", "starting_structure": "a calculated one from the Materials Project"}, "values": {"gap_slope_with_pressure_meV_per_GPa": -14.2, "gap_slope_with_log_volume_eV": 2.52, "least_direct_gap_slope_with_log_volume_eV": null, "log_moment_slope_with_log_volume": null, "hydrostatic_bulk_modulus_GPa": 177}, "ground_state": {"method": "r²SCAN+U", "program": "dft", "energy_above_hull_meV_per_atom": 29, "band_gap_eV": 0.58, "magnetic_order": "antiferromagnetic"}, "notes_on_the_results": {"notes": ["With 2% less and more volume (steps of 0.02 in ln V), and the shape and atoms relaxed, in the same magnetic order, the pressure changes by +3.68 and −3.41 GPa, which is a bulk modulus of 177 GPa. Each 1% of volume changes a by 0.22%, b by 0.37% and c by 0.39%, and the angles too.", "The r²SCAN+U gap changes by −51 meV when squeezed and by +49 meV when stretched, so dE/d ln V is 2.52 eV and dE/dP is −14.2 meV per GPa.", "The least direct gap is given no slope, since the cell folds the bands of a smaller one.", "The moments are too weak for a slope, at 0.043 μB per atom. From the squeezed cell to the stretched one, the integral of the spin density's size is 0.041, 0.043 and 0.044 μB per atom."]}, "run_times": {"this_property": ["r²SCAN+U relaxation in a fixed cell, 7 runs (94 atoms, 36 k-points, spin-polarised): from 5.4 min (2 steps) to 19 min (8 steps) on 16 vCPUs (AMD EPYC), summing to 98 min.", "r²SCAN+U single point with band energies, 3 runs (94 atoms, 36 k-points, bands at 68 k-points, spin-polarised): 9.5 to 11 min each on 16 vCPUs (AMD EPYC), summing to 30 min.", "Together these used 34 vCPU-hours."]}}